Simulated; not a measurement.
{"formula": "Mn9(PO4)8", "space_group": "P-1", "property": "Bader charges", "method": {"name": "r²SCAN+U (U = 1.7 eV on Mn), with Bader's analysis of the density", "program": "our DFT code", "known_error": "In our tests on over 100 crystals, our DFT code's and VASP's mean charges of an element differed by 0.01 e in the median, and by about 0.3 e at most, in perchlorates, where our DFT code's match a calculation with all the electrons."}, "notes": ["Sites are numbered by element in the order of the structure's list, and are given only where an element's atoms differ by 0.05 e or more.", "A Bader charge is not an oxidation state: in a salt it's usually smaller, and in an alloy it also counts how the atoms share the space.", "Our own script averages the atoms' charges, and gives any maximum of the density on a bond between two like atoms of a non-metal or metalloid to those atoms.", "The remaining notes are on the crystal's structure and ground state.", "In our tests on oxides of divalent Mn or Ni, the gap in r²SCAN with a U was mostly too narrow, by up to 1.8 eV.", "r²SCAN+U can choose the wrong magnetic order, or give one to a crystal that really has none."], "caution": "The crystal's structure or ground state is in some doubt; see the notes after the results.", "values": {"mean_charges_e": {"Mn": 1.81, "P": 3.87, "O": -1.48}, "charges_of_unlike_sites_e": {"Mn1": 1.61, "Mn2": 1.89, "Mn3": 1.62, "Mn4": 1.78, "Mn5": 1.93, "Mn6": 1.86, "O1": -1.45, "O2": -1.47, "O3": -1.44, "O4": -1.54, "O5": -1.5, "O6": -1.45, "O7": -1.5, "O8": -1.54, "O9": -1.43, "O10": -1.51, "O11": -1.46, "O12": -1.45, "O13": -1.45, "O14": -1.54, "O15": -1.45, "O16": -1.44}, "mean_basin_volumes_Å3": {"Mn": 9.8, "P": 2.8, "O": 15.7}}, "structure": {"cell": {"a": 8.824, "b": 8.953, "c": 9.241, "alpha": 112.61, "beta": 99.83, "gamma": 102.33}, "sites": [["Mn", "1a", 0, 0, 0], ["Mn", "1e", 0.5, 0.5, 0], ["Mn", "1f", 0.5, 0, 0.5], ["Mn", "2i", 0.1682, 0.8011, 0.5371], ["Mn", "2i", 0.2185, 0.3755, 0.4391], ["Mn", "2i", 0.2797, 0.8185, 0.0455], ["P", "2i", 0.1008, 0.5537, 0.7042], ["P", "2i", 0.1536, 0.9623, 0.2761], ["P", "2i", 0.3477, 0.1191, 0.8924], ["P", "2i", 0.4494, 0.6165, 0.3475], ["O", "2i", 0.0651, 0.364, 0.5787], ["O", "2i", 0.0588, 0.4074, 0.2927], ["O", "2i", 0.0751, 0.8225, 0.0942], ["O", "2i", 0.1064, 0.1169, 0.2767], ["O", "2i", 0.108, 0.9149, 0.4045], ["O", "2i", 0.1932, 0.5895, 0.8751], ["O", "2i", 0.211, 0.651, 0.6358], ["O", "2i", 0.2306, 0.0143, 0.9505], ["O", "2i", 0.3257, 0.2956, 0.9324], ["O", "2i", 0.3258, 0.0196, 0.708], ["O", "2i", 0.3357, 0.9784, 0.2815], ["O", "2i", 0.3663, 0.3275, 0.5765], ["O", "2i", 0.3732, 0.4436, 0.3416], ["O", "2i", 0.3764, 0.753, 0.442], ["O", "2i", 0.4203, 0.6098, 0.1753], ["O", "2i", 0.4788, 0.8469, 1.0087]], "relaxed_in": "r²SCAN+U (U = 1.7 eV on Mn)", "starting_structure": "a calculated one from the Materials Project"}, "ground_state": {"method": "r²SCAN+U", "program": "our DFT code", "energy_above_hull_meV_per_atom": 62, "magnetic_order": "ferrimagnetic", "kind_of_order_is_decided_in_this_method": false}, "notes_on_the_results": {"notes": ["The basins leave out 3% of the cell, where the density is under 0.001 electrons per bohr³.", "The remaining notes are on the crystal's structure and ground state.", "The magnetic order is undecided, since the lowest states are too close to rank with confidence."]}, "run_times": {"this_property": ["Our DFT code, r²SCAN+U single point with Bader charges (49 atoms, 80 k-points, spin-polarised): 4.0 min on 16 vCPUs (AMD EPYC)."]}}